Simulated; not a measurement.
{"formula": "Hg2PBrCl", "space_group": "C2/m", "property": "point defect", "of": {"defect": "F on Cl's site"}, "method": {"name": "HSE06 supercell at one k-point, with the atoms held where r²SCAN+rVV10 left them after a search in PBEsol, and corrected for its size", "program": "VASP 6.6.1, with our DFT code for the band gap and the permittivities, and pydefect 0.10.1 for the correction"}, "notes": ["Charges from +2 to −2 were calculated, in a supercell of 50 atoms whose images lie 11.2 Å apart. There, at one mean-value k-point, away from Γ, VASP relaxed 17 defect structures with PBEsol, and then, with r²SCAN+rVV10, the best at each charge that the defect held. A relaxation stops, often at its first step in the second functional, once it is predicted to gain under 4 meV more in the first or 8 meV in the second, and that gain is counted. One that runs out of steps may have up to 50 meV left. The size correction (after Kumagai and Oba) uses a static permittivity of 17 to 27 by axis.", "An electron that might trap itself beside it wasn't sought. Only the nearest neighbours are listed, so longer bonds may be left out.", "The remaining notes are on the crystal's structure and ground state.", "The gap in r²SCAN+rVV10 is typically 20 to 30% too narrow, by our tests."], "values": {"host_band_gap_eV": 2.13, "stable_charges": [0], "transition_levels": []}, "structure": {"cell": {"a": 8.857, "b": 8.064, "c": 7.735, "beta": 117.53}, "sites": [["Hg", "4e", 0.25, 0.25, 0], ["Hg", "4i", 0.2227, 0, 0.4266], ["P", "4i", 0.139, 0, 0.081], ["Br", "4h", 0, 0.2293, 0.5], ["Cl", "4i", 0.391, 0, 0.7826]], "relaxed_in": "r²SCAN+rVV10", "starting_structure": "a calculated one, made by putting other elements into a structure from the Materials Project or the Crystallography Open Database and relaxing it with the learned potential PET-OMat"}, "ground_state": {"method": "r²SCAN+rVV10", "program": "our DFT code", "energy_above_hull_meV_per_atom": 0, "magnetic_order": "none"}, "notes_on_the_results": {"notes": ["VASP then ran HSE06 on three of the defect's structures and on the perfect cell, with the atoms held. Those are the states that were stable in r²SCAN or might become so, and the hybrid hasn't tested any other charge. The valence-band top is the perfect cell's highest level, moved by r²SCAN's step from its k-point to the true top, and the gap of 2.1 eV is HSE06's by our DFT code. These values leave out spin–orbit coupling, which narrows the ground state's gap by 0.04 eV.", "The defect is neutral at every Fermi level, with no level found in the gap. No positive state was found to be stable in the gap. No negative state was found to be stable in the gap (though the crossing (0/−2) lies only 0.06 eV inside the conduction band).", "Counting from the valence-band top, the study from r²SCAN+rVV10's energies, in the same gap, has (0/−2) at 1.98 eV.", "At a charge of 0, it has 1 Hg at 2.19 Å, where Cl had 1 Hg at 2.45 Å, and lies 0.5 Å off the site."], "on_the_method": {"known_error": "This sort of defect wasn't checked systematically, but donors' levels deeper than 0.1 eV were 0.3 eV from measured ones on average, and anion vacancies' 0.5 eV."}}, "run_times": {"this_property": ["Our DFT code, r²SCAN single point, 2 runs (10 atoms): 13 s (45 k-points) and 25 s (175 k-points) on 4 vCPUs (Intel Xeon).", "Our DFT code, r²SCAN single point with band energies (10 atoms, 45 k-points, bands at 104 k-points): 10 s on 16 vCPUs (Intel Xeon).", "Our DFT code, r²SCAN single point with band energies, 3 runs (10 atoms): from 11 s (45 k-points, bands at 11 k-points) to 18 s (45 k-points, bands at 31 k-points) on 4 vCPUs (Intel Xeon), summing to 44 s.", "Our DFT code, HSE06 single point with band energies (10 atoms, 45 k-points, bands at 6 k-points): 82 s on 16 vCPUs (Intel Xeon).", "Our DFT code, r²SCAN DFPT Γ-point phonons, permittivity and Born charges with their ground state (10 atoms, 60 k-points, further k-points of its own for the field's response): 1.7 min on 16 vCPUs (Intel Xeon).", "Our DFT code, r²SCAN DFPT Γ-point phonons with their ground state (10 atoms, 245 k-points): 94 s on 16 vCPUs (Intel Xeon).", "pydefect, finite-size charge corrections, 19 runs: 2 to 3 s each on 4 vCPUs (AMD EPYC), summing to 46 s.", "Its runs, timed or not, include those on the perfect crystal, and the semilocal search for the defect's structures."]}}